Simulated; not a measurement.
{"formula": "Sc2MgZn5", "space_group": "Amm2", "property": "electric field gradients and quadrupole couplings", "method": {"name": "r²SCAN", "program": "dft", "known_error": "In our tests on 74 crystals, 83 quadrupole couplings of various elements lay typically 10% from the measured ones, and within 25% four times in five, though small ones can be far off."}, "notes": ["The gradients are for atoms at rest. Vzz is the tensor's principal value of largest size. A coupling is the size of eQVzz/h, for the isotope's tabulated quadrupole moment Q (Stone, IAEA, INDC(NDS)-0833, 2021). A site's number counts its element's sites in the structure's order."], "caution": "Some of these results are doubtful; see the notes after them.", "values": {"sites": {"Sc1": {"Vzz_1e21_V_per_m2": -1.41, "asymmetry": 0.49, "Vzz_axis": "along c", "isotope": "45Sc", "quadrupole_coupling_size_MHz": 7.52, "highest_NQR_line_MHz": 1.57}, "Sc2": {"Vzz_1e21_V_per_m2": -1.93, "asymmetry": 0.34, "Vzz_axis": "along c", "isotope": "45Sc", "quadrupole_coupling_size_MHz": 10.3, "highest_NQR_line_MHz": 2.18}, "Mg": {"Vzz_1e21_V_per_m2": 1.21, "asymmetry": 0.19, "isotope": "25Mg", "quadrupole_coupling_size_MHz": 5.8, "highest_NQR_line_MHz": 1.73}, "Zn1": {"Vzz_1e21_V_per_m2": 3.59, "asymmetry": 0.58, "isotope": "67Zn", "quadrupole_coupling_size_MHz": 10.6, "highest_NQR_line_MHz": 3.0}, "Zn2": {"Vzz_1e21_V_per_m2": -3.79, "asymmetry": 0.37, "isotope": "67Zn", "quadrupole_coupling_size_MHz": 11.2, "highest_NQR_line_MHz": 3.27}, "Zn3": {"Vzz_1e21_V_per_m2": -4.62, "asymmetry": 0.68, "isotope": "67Zn", "quadrupole_coupling_size_MHz": 13.6, "highest_NQR_line_MHz": 3.81}}}, "structure": {"cell": {"a": 4.386, "b": 6.405, "c": 9.649}, "sites": [["Sc", "2a", 0, 0, 0], ["Sc", "2b", 0.5, 0, 0.2673], ["Mg", "2a", 0, 0, 0.4722], ["Zn", "2b", 0.5, 0, 0.8055], ["Zn", "4d", 0, 0.2119, 0.7314], ["Zn", "4e", 0.5, 0.2156, 0.5436]], "relaxed_in": "r²SCAN", "starting_structure": "a calculated one from the Open Quantum Materials Database"}, "ground_state": {"method": "r²SCAN", "program": "dft", "energy_above_hull_meV_per_atom": 63, "magnetic_order": "none"}, "notes_on_the_results": {"notes": ["At Mg, Zn1, Zn2 and Zn3, a coarser mesh of k-points may change the gradient by up to a quarter, or by 0.04 × 10²¹ V/m² where it is small.", "The remaining notes are on the crystal's structure and ground state.", "The crystal's relaxation moved far from the starting structure."]}, "run_times": {"this_property": ["r²SCAN single point with electric field gradients, 2 runs (8 atoms): 21 s (1,536 k-points) and 39 s (2,808 k-points) on 16 vCPUs (AMD EPYC)."]}}